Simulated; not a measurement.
{"formula": "YMg3Rh8", "space_group": "R3m", "property": "relaxed structure and formation energy", "method": {"name": "r²SCAN", "program": "dft", "known_error": "On alloys and other crystals with few anions or none in our tests, it missed measured formation enthalpies by 0.05 eV per atom and volumes by 1.5% on average. Its competing phases and elements may have used any of our builds. Put on one zero, their energies agreed within 0.13 meV per atom in nine of ten, but about one magnetic run in fifty ended in another state."}, "notes": ["A learned potential took the relaxation's first steps, and DFT finished it. No distortion of lower symmetry was looked for, except any that an order of spins or orbitals brings, so the crystal may be unstable against one.", "The hull is built from a list of measured and predicted phases of these elements, in the same method. Most of those were relaxed by a learned potential and then loosely by DFT, which in a few left the potential's cell as it was.", "In our tests the cohesive energies of 22 transition metals missed by 0.4 eV per atom on average, and a compound carries its elements' errors in proportion.", "The states at the Fermi level are averaged over about 0.1 eV.", "A label such as Mg1 counts that element's sites, in the structure's order.", "The formation energy is relative to hcp Y (ferromagnetic in r²SCAN, unlike the real metal; the moments lower that metal by about 40 meV per Y atom), hcp Mg and fcc Rh.", "Our list of phases has no other structure of this formula, so none was compared."], "values": {"formation_energy_eV_per_atom": -0.405, "energy_above_hull_meV_per_atom": 40, "cohesive_energy_eV_per_atom": 4.8, "band_gap_eV": 0.0, "states_at_fermi_level_per_eV_per_atom": 0.77, "unenhanced_sommerfeld_coefficient_mJ_per_K2_per_mol_of_atoms": 1.81, "density_g_per_cm3": 8.37, "volume_Å3_per_atom": 16.29, "magnetic_order": "none", "dimensions_of_bonding": 3, "is_polar": true, "nearest_neighbours_Å": {"Rh–Rh": 2.57, "Mg–Rh": 2.93, "Y–Rh": 3.03}, "neighbours": {"Y": "12 Rh (3 at 3.03, 6 at 3.04 and 3 at 3.06 Å) and 4 Mg (3 at 3.22 and 1 at 3.26 Å)", "Mg1": "12 Rh (3 at 2.93, 3 at 3.02 and 6 at 3.07 Å), 3 Mg at 3.12 Å and 1 Y at 3.26 Å", "Mg2": "12 Rh (3 at 2.97, 3 at 3.02 and 6 at 3.04 Å) and 4 Mg (1 at 3.05 and 3 at 3.12 Å)", "Mg3": "12 Rh (6 at 2.96, 3 at 3.06 and 3 at 3.20 Å), 1 Mg at 3.05 Å and 3 Y at 3.22 Å", "Rh1": "6 Rh (3 at 2.60 and 3 at 2.61 Å), 3 Y at 3.03 Å and 3 Mg at 3.06 Å [icosahedron]", "Rh2": "6 Rh at 2.57 Å and 6 Mg at 3.02 Å [icosahedron]", "Rh3": "6 Rh at 2.57 to 2.61 Å, 4 Mg (1 at 2.97, 2 at 3.07 and 1 at 3.20 Å) and 2 Y at 3.04 Å [icosahedron]", "Rh4": "6 Rh (3 at 2.57 and 3 at 2.60 Å), 5 Mg (1 at 2.93, 2 at 2.96 and 2 at 3.04 Å) and 1 Y at 3.06 Å [icosahedron]"}, "lowest_mixture_of_other_formulas": [{"formula": "MgRh3", "space_group": "Imm2", "share_of_atoms": 0.444, "formation_energy_eV_per_atom": -0.267, "structure_is_from": "the Materials Project"}, {"formula": "Y3MgRh8", "space_group": "R3m", "share_of_atoms": 0.333, "formation_energy_eV_per_atom": -0.668, "structure_is_from": "Alexandria"}, {"formula": "MgRh", "space_group": "Pm-3m", "share_of_atoms": 0.222, "formation_energy_eV_per_atom": -0.467, "structure_is_from": "the Materials Project"}], "energy_above_that_mixture_meV_per_atom": 40}, "structure": {"cell": {"a": 5.169, "c": 25.343}, "sites": [["Y", "3a", 0, 0, 0], ["Mg", "3a", 0, 0, 0.1286], ["Mg", "3a", 0, 0, 0.4984], ["Mg", "3a", 0, 0, 0.6186], ["Rh", "3a", 0, 0, 0.3121], ["Rh", "3a", 0, 0, 0.8125], ["Rh", "9b", 0.1664, 0.8336, 0.3968], ["Rh", "9b", 0.1675, 0.8325, 0.8947]], "relaxed_in": "r²SCAN", "before_relaxation": {"source": "a calculated one from the Alexandria database", "space_group": "R3m", "cell": {"a": 5.212, "c": 25.624}, "sites": [["Y", "3a", 0, 0, 0], ["Mg", "3a", 0, 0, 0.1284], ["Mg", "3a", 0, 0, 0.4986], ["Mg", "3a", 0, 0, 0.6189], ["Rh", "3a", 0, 0, 0.3121], ["Rh", "3a", 0, 0, 0.8125], ["Rh", "9b", 0.1665, 0.8335, 0.3968], ["Rh", "9b", 0.1673, 0.8327, 0.8949]]}}, "notes_on_the_results": {"notes": ["No lower state came from starting with parallel or opposed spins."]}, "run_times": {"relaxation_and_ground_state": ["The learned potential PET-MAD, first guess at the structure, which DFT may not use (12 atoms): 14 s on 4 vCPUs (AMD EPYC).", "r²SCAN single point, 11 runs (12 atoms): from 18 s (49 k-points, spin-polarised) to 46 s (500 k-points) on 4 vCPUs (Intel Xeon), summing to 6.7 min.", "r²SCAN single point (12 atoms, 196 k-points, spin-polarised, light settings): 19 s on 16 vCPUs (AMD EPYC).", "r²SCAN relaxation (12 atoms, 196 k-points, 5 steps): 8 s on 16 vCPUs (AMD EPYC).", "r²SCAN single point with band energies (12 atoms, 256 k-points, bands at 150 k-points): 9 s on 16 vCPUs (AMD EPYC).", "Together these used 37 vCPU-minutes."]}}